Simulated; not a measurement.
{"formula": "Bi2NpO6", "space_group": "Pnnm", "property": "magnetic ground state among collinear orders", "method": {"name": "r²SCAN+U (U = 1 eV on Np)", "program": "dft", "known_error": "Our tests don't give its error for the magnetic order of a compound of Np or Pu, and it can choose the wrong order, or give one to a crystal that really has none."}, "notes": ["The moments are spins alone, and a site's is that within a sphere whose radius is about 0.4 of its atom's shortest bond.", "A label such as O1 counts that element's sites, in the structure's order.", "The values with spin–orbit coupling rest on a further run, with no atom moved and the spins started along c. All the others leave it out. A small change in an actinide's spin doesn't show that the coupling matters little.", "The moments on neptunium are the spins alone, without the orbital moment, which opposes the spin and is usually as large or larger. The real moments on neptunium, and their order, may be quite different, or they may vanish.", "With spin–orbit coupling a gap in r²SCAN+U is usually too narrow, so it needn't be nearer the real one than the gap without."], "caution": "Some of these results are doubtful; see the notes after them.", "structure": {"cell": {"a": 4.95, "b": 6.065, "c": 10.183}, "sites": [["Bi", "4e", 0, 0, 0.203], ["Np", "2c", 0, 0.5, 0], ["O", "4g", 0.2126, 0.2505, 0], ["O", "8h", 0.231, 0.659, 0.1611]], "relaxed_in": "r²SCAN+U (U = 1 eV on Np)", "starting_structure": "a calculated one from the Open Quantum Materials Database"}, "values": {"magnetic_order": "ferromagnetic", "kind_of_order_is_decided_in_this_method": false, "net_moment_μB_per_formula_unit": 1.0, "magnetisation_T": 0.076, "site_moments_μB": {"Np": 0.89, "O1": -0.04, "O2": -0.03}, "with_spin_orbit": {"sizes_of_spin_moments_μB": {"Np": 0.81}, "net_spin_moment_μB_per_formula_unit": 0.93}, "without_it_on_the_same_k_points": {"sizes_of_spin_moments_μB": {"Np": 0.89}, "net_spin_moment_μB_per_formula_unit": 1.0}, "list_of_orders": [{"order": "spins opposed in all of the Np–Np pairs at 4.95 Å, none at 6.06 Å and half at 6.42 Å", "energy_meV_per_magnetic_atom": -0.1}, {"order": "spins opposed in all of the Np–Np pairs at 4.95 Å, all at 6.06 Å and half at 6.42 Å", "energy_meV_per_magnetic_atom": -0.1}, {"order": "parallel spins", "energy_meV_per_magnetic_atom": 0}, {"order": "spins opposed in none of the Np–Np pairs at 4.95 Å, all at 6.06 Å and half at 6.42 Å", "energy_meV_per_magnetic_atom": 0.1}]}, "ground_state": {"method": "r²SCAN+U", "program": "dft", "energy_above_hull_meV_per_atom": 65}, "notes_on_the_results": {"notes": ["By their coarse meshes of k-points, the list's energies can be several meV off.", "The lowest orders that were compared lie within 1 meV per magnetic atom of each other, so in this method the crystal would order only below about 10 K, if at all, unless other pairs of spins couple more strongly.", "The crystal lies 65 meV per atom above another structure of this formula, one built by analogy with a form of Bi₂MoO₆, in space group Pca2_1.", "The magnetic order is undecided, since the lowest states are too close to rank with confidence. One of them has opposed spins and no net moment, and the values are for another.", "No state is clearly lower than this one, of those found from seven collinear starts. The list's distances and energies, per Np, are from rougher runs with fewer k-points, on the structure relaxed from parallel spins. With the full k-points, and relaxed only where that promised a gain, the best other state lies 0.1 meV per Np lower. That is so slight that parallel spins are shown by convention. The gap depends on the order: in r²SCAN+U and on the same k-points, another state, with opposed spins and no net moment, has a gap that is 0.10 eV wider. The list leaves out further states, from +0.1 up.", "The electrons with a U may settle in several states, and this is the lowest that a search found in this cell."]}}